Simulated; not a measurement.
{"formula": "K2CeAs2O6", "space_group": "P-3m1", "property": "Bader charges", "method": {"name": "r²SCAN, with Bader's analysis of the density", "program": "our DFT code", "known_error": "In our tests on over 100 crystals, our DFT code's and VASP's mean charges of an element differed by 0.01 e in the median, and by about 0.3 e at most, in perchlorates, where our DFT code's match a calculation with all the electrons."}, "notes": ["A Bader charge is not an oxidation state: in a salt it's usually smaller, and in an alloy it also counts how the atoms share the space.", "Our own script averages the atoms' charges, and gives any maximum of the density on a bond between two like atoms of a non-metal or metalloid to those atoms.", "The remaining notes are on the crystal's structure and ground state.", "The gap in r²SCAN is typically 20 to 30% too narrow, by our tests."], "structure": {"cell": {"a": 5.938, "c": 6.94}, "sites": [["K", "2d", "1/3", "2/3", 0.184], ["Ce", "1a", 0, 0, 0], ["As", "2d", "1/3", "2/3", 0.7027], ["O", "6i", 0.1826, 0.8174, 0.8238]], "relaxed_in": "r²SCAN", "starting_structure": "a calculated one from the Alexandria database"}, "values": {"mean_charges_e": {"K": 0.85, "Ce": 2.44, "As": 1.72, "O": -1.26}, "mean_basin_volumes_Å3": {"K": 19.6, "Ce": 15.9, "As": 22.2, "O": 16.8}}, "ground_state": {"method": "r²SCAN", "program": "our DFT code", "energy_above_hull_meV_per_atom": 34, "magnetic_order": "none"}, "notes_on_the_results": {"notes": ["The basins leave out 5% of the cell, where the density is under 0.001 electrons per bohr³.", "The remaining notes are on the crystal's structure and ground state.", "The crystal's relaxation began in space group C2/m with 11 atoms in the primitive cell, and ended within 0.03 Å of the higher symmetry of space group P-3m1."]}, "run_times": {"this_property": ["Our DFT code, r²SCAN single point with Bader charges (11 atoms, 180 k-points): 24 s on 4 vCPUs (Intel Xeon)."]}}